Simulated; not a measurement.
{"material": "amorphous Ge₂₉Se₆₆S₅", "family": "selector and phase-change alloys", "design": {"base": "Se", "second": "Ge", "second_percent": 29, "third": "S", "third_percent": 5, "fourth": null, "fourth_percent": 0}, "nominal_atomic_percent": {"Ge": 29.0, "S": 5.0, "Se": 66.0}, "method": "One cell of this glass, which learned potentials quenched from the melt and DFT then relaxed. One cell's values scatter about the glass's. The melts were cooled under a load, which was chosen to bring six trial glasses near their measured densities. So fast a quench leaves more disorder than a real glass has, and the composition may really crystallise or unmix. VASP then calculated the cells in r²SCAN+rVV10 at one k-point, without spin. A cell counts as relaxed if no force is over 0.15 eV/Å. A learned potential proposes how the ions follow a strain or a field, and directions in which it slides are pinned. That can leave one cell's modulus a fifth too high. The moduli are Voigt's averages, an upper bound. Neighbours are counted within 0.4 Å of the sum of their covalent radii but not across four-membered rings, and their means are over the atoms. The mean bond length averages each kind of bond's median. The formation energy is from the elements' crystals and molecules, whose runs had their own cutoff and k-meshes, with no correction. The electrons' responses are plain r²SCAN's. The spectrum is of independent electrons on a finer mesh, with the empty bands raised by HSE06's shift. Tauc's line is fitted where α is 100,000 to 400,000 per cm. The index is at 1550 nm, from that spectrum alone. The index leaves out the defects' absorption, below the Tauc gap or under 0.25 eV in r²SCAN. A nearly gapless cell's index can be a fifth from the others'.", "check_against_measurements": {"summary": "Against measurements on chalcogenide films and glasses, this method's mean error, and its root-mean-square error in a change, were: density 3% low and 4% (32 cases, and 1 with no value); Young's modulus 14% low and 20% (32 cases); index 7% high and 11% (18 cases); dielectric constant κ 4% high and 24% (8 cases, and 2 with no value); Tauc gap 22% low and 29% (27 cases). Over amorphous materials of all sorts, they were 1% high and 2% for 50 bond lengths, and 1% high and 13% for 53 coordination numbers. Between like materials the Tauc gap did no better than predicting no change. There were too few cases to judge dielectric constant κ. No formation energy or thermal conductivity was compared.", "properties": {"density": {"bar": "met", "least_change_taken_as_resolved": "10%"}, "Young's modulus": {"bar": "missed, with an error in a change of 20%, against a bar of 13% and 44% for predicting no change", "least_change_taken_as_resolved": "22%"}, "refractive index": {"bar": "missed, with an error in a change of 11%, against a bar of 3.5% and 22% for predicting no change", "least_change_taken_as_resolved": "13%"}, "mean bond length": {"bar": "missed, with an error in a change of 2.7% among films, against a bar of 2% and 22% for predicting no change", "least_change_taken_as_resolved": "4%"}, "mean coordination number": {"bar": "missed, with an error in a change of 13% (15% among films), against a bar of 10% and 69% for predicting no change", "least_change_taken_as_resolved": "17%"}}, "failed": {"Tauc gap, between like materials": "an error in a change of 29%, against a bar of 9% and 24% for predicting no change"}}, "atoms_in_the_cell": {"Ge": 29, "S": 5, "Se": 66}, "density_g_per_cm3": 3.978, "mean_coordination": 2.58, "mean_bond_length_angstrom": 2.365, "formation_energy_ev_per_atom": -0.19, "static_dielectric_constant": 7.886, "refractive_index": 2.371, "tauc_gap_ev": 1.156, "electronic_dielectric_constant": 5.573, "hse06_gap_between_levels_at_gamma_ev": 1.707, "failures": ["It gave no elastic constants. They came out unstable, which this method's noise can cause."], "structure_from_the_learned_potential": {"cubic_cell_side_angstrom": 14.596, "positions_angstrom": {"Ge": [[1.297, 5.425, 4.671], [10.146, 6.336, 12.449], [9.57, 8.622, 7.808], [4.288, 8.028, 13.569], [12.405, 0.244, 8.743], [1.156, 8.824, 5.3], [6.638, 10.285, 8.166], [14.592, 12.659, 10.386], [12.099, 9.568, 5.592], [10.405, 0.432, 5.8], [10.983, 9.835, 2.106], [7.811, 0.61, 12.006], [0.588, 10.849, 12.759], [14.101, 7.291, 12.483], [3.922, 11.464, 14.544], [7.082, 12.508, 14.068], [3.913, 11.419, 5.975], [4.019, 0.414, 5.952], [10.25, 2.46, 2.893], [7.308, 4.699, 3.337], [9.845, 7.039, 1.847], [4.263, 3.192, 4.771], [2.796, 5.623, 11.588], [7.108, 13.171, 6.384], [0.024, 1.547, 10.923], [13.726, 3.584, 2.644], [12.685, 14.464, 2.931], [6.889, 5.751, 14.438], [7.741, 3.927, 11.401]], "S": [[8.042, 12.028, 8.039], [0.761, 7.365, 3.674], [5.417, 11.579, 12.878], [11.618, 3.902, 1.886], [3.097, 3.469, 11.046]], "Se": [[8.905, 9.11, 1.146], [10.552, 0.279, 1.989], [0.764, 6.435, 10.663], [6.643, 3.072, 9.493], [6.918, 0.265, 14.163], [6.923, 9.416, 10.353], [10.919, 8.518, 12.996], [11.82, 4.907, 11.734], [6.159, 3.901, 13.195], [14.437, 1.32, 2.292], [8.633, 13.144, 11.115], [9.126, 6.13, 3.918], [5.965, 11.768, 4.878], [14.432, 3.228, 9.228], [4.708, 12.794, 1.739], [8.459, 6.092, 10.793], [10.478, 2.738, 5.222], [1.853, 12.429, 14.029], [10.114, 0.346, 8.139], [12.101, 7.699, 2.081], [0.49, 8.831, 14.002], [9.178, 12.014, 13.104], [3.234, 9.671, 4.537], [13.572, 12.429, 2.003], [1.06, 7.78, 7.415], [8.005, 2.764, 2.153], [10.849, 6.633, 7.527], [5.733, 0.086, 7.534], [10.51, 10.687, 4.229], [4.315, 10.716, 8.206], [2.405, 13.26, 5.962], [5.741, 5.762, 1.9], [12.522, 14.064, 5.302], [2.376, 5.951, 6.755], [3.106, 5.991, 13.91], [0.422, 2.413, 13.089], [6.24, 4.405, 5.43], [3.751, 9.291, 0.874], [12.458, 8.508, 11.23], [8.592, 13.964, 4.708], [13.353, 12.324, 12.397], [13.175, 5.408, 13.689], [13.848, 1.712, 7.524], [6.676, 7.873, 13.484], [9.423, 2.354, 11.959], [11.927, 7.175, 5.483], [2.874, 4.358, 3.237], [2.764, 2.397, 12.925], [11.197, 10.335, 7.608], [12.384, 0.745, 11.043], [11.82, 11.583, 0.708], [9.332, 5.386, 0.048], [13.947, 4.11, 4.973], [3.077, 2.472, 6.704], [4.802, 1.079, 3.82], [1.561, 14.433, 10.355], [13.278, 12.647, 8.437], [4.506, 6.75, 10.398], [5.845, 1.309, 10.816], [14.204, 10.595, 5.19], [3.813, 8.79, 11.338], [6.836, 11.781, 1.695], [1.283, 10.666, 10.48], [9.251, 9.269, 10.082], [0.369, 5.014, 1.334], [7.487, 8.612, 6.685]]}}, "structure_relaxed_by_dft": {"cubic_cell_side_angstrom": 14.615, "positions_angstrom": {"Ge": [[1.287, 5.403, 4.645], [10.146, 6.353, 12.465], [9.591, 8.608, 7.832], [4.311, 8.073, 13.56], [12.38, 0.286, 8.768], [1.195, 8.803, 5.297], [6.684, 10.328, 8.165], [14.576, 12.688, 10.36], [12.142, 9.556, 5.629], [10.405, 0.452, 5.804], [11.009, 9.855, 2.12], [7.85, 0.608, 12.068], [0.535, 10.867, 12.742], [14.116, 7.328, 12.496], [3.883, 11.496, 14.559], [7.045, 12.505, 14.106], [3.932, 11.445, 6.003], [4.04, 0.417, 5.986], [10.269, 2.47, 2.879], [7.324, 4.707, 3.316], [9.844, 7.049, 1.84], [4.291, 3.211, 4.788], [2.829, 5.663, 11.573], [7.146, 13.197, 6.389], [0.018, 1.532, 10.956], [13.74, 3.573, 2.656], [12.689, 14.466, 2.952], [6.902, 5.754, 14.429], [7.727, 3.93, 11.426]], "S": [[8.118, 12.059, 8.031], [0.842, 7.36, 3.63], [5.366, 11.632, 12.876], [11.645, 3.903, 1.858], [3.132, 3.512, 11.009]], "Se": [[8.917, 9.137, 1.166], [10.554, 0.262, 2.017], [0.768, 6.447, 10.688], [6.673, 2.988, 9.528], [6.963, 0.258, 14.222], [6.95, 9.421, 10.337], [10.941, 8.534, 13.017], [11.835, 4.903, 11.797], [6.137, 3.897, 13.219], [14.428, 1.298, 2.298], [8.619, 13.136, 11.169], [9.133, 6.134, 3.914], [5.982, 11.79, 4.893], [14.441, 3.226, 9.284], [4.632, 12.839, 1.748], [8.465, 6.082, 10.795], [10.519, 2.757, 5.206], [1.813, 12.448, 14.005], [10.082, 0.428, 8.145], [12.109, 7.702, 2.087], [0.476, 8.872, 14.017], [9.129, 11.952, 13.135], [3.277, 9.68, 4.576], [13.588, 12.439, 2.014], [1.064, 7.727, 7.391], [8.022, 2.766, 2.131], [10.875, 6.619, 7.531], [5.731, 0.025, 7.585], [10.595, 10.724, 4.249], [4.364, 10.795, 8.246], [2.417, 13.284, 5.951], [5.751, 5.755, 1.874], [12.516, 14.077, 5.328], [2.363, 5.881, 6.739], [3.113, 6.036, 13.902], [0.457, 2.451, 13.095], [6.285, 4.421, 5.422], [3.743, 9.318, 0.858], [12.469, 8.534, 11.24], [8.576, 14.038, 4.695], [13.332, 12.37, 12.377], [13.205, 5.456, 13.707], [13.871, 1.713, 7.575], [6.701, 7.895, 13.486], [9.437, 2.376, 12.006], [11.898, 7.179, 5.463], [2.825, 4.256, 3.226], [2.791, 2.385, 12.857], [11.237, 10.307, 7.65], [12.382, 0.73, 11.083], [11.873, 11.583, 0.698], [9.345, 5.384, 0.047], [13.925, 4.131, 4.971], [3.122, 2.475, 6.751], [4.858, 1.073, 3.861], [1.554, 14.448, 10.362], [13.232, 12.7, 8.43], [4.525, 6.838, 10.39], [5.854, 1.28, 10.905], [14.261, 10.581, 5.242], [3.798, 8.852, 11.344], [6.766, 11.823, 1.733], [1.207, 10.658, 10.45], [9.278, 9.262, 10.123], [0.442, 4.916, 1.338], [7.529, 8.653, 6.671]]}}, "run_times": ["melt and quench on a learned NEP in LAMMPS, and an anneal on PET-MAD-S 1.6, 6 runs (100 atoms): 999 to 1,063 s each on 4 vCPUs (AMD EPYC).", "r²SCAN+rVV10 relaxation in VASP, 6 runs (100 atoms): 476 to 1,883 s each on 16 vCPUs (AMD EPYC).", "r²SCAN response to a field in VASP, 4 runs (100 atoms): 1,614 to 2,347 s each on 16 vCPUs (AMD EPYC).", "r²SCAN+rVV10 force constants in VASP, 4 runs (100 atoms): 649 to 1,145 s each on 16 vCPUs (AMD EPYC).", "r²SCAN+rVV10 elastic constants in VASP, 5 runs (100 atoms): 939 to 1,310 s each on 16 vCPUs (AMD EPYC, Intel Xeon).", "HSE06 levels in VASP, 4 runs (100 atoms): 203 to 242 s each on 16 vCPUs (AMD EPYC).", "r²SCAN optical spectrum in VASP, 4 runs (100 atoms): 813 to 1,081 s each on 16 vCPUs (AMD EPYC).", "r²SCAN+rVV10 elastic constants in VASP, with no result: 1,429 s on 16 vCPUs (AMD EPYC)."]}